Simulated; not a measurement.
{"formula": "C16H12MnN8", "space_group": "C2/c", "property": "magnetic ground state among collinear orders", "method": {"name": "r²SCAN+rVV10", "program": "dft", "known_error": "On insulators without a U in our tests, it told rightly whether a magnet has a net moment or is an antiferromagnet in 124 of 135, missed measured ordered moments by 0.4 μB on average, and gave an order to 9 of 22 that really have none. Its competing phases and elements may have used one too. Put on one zero, their energies agreed within 0.13 meV per atom in nine of ten, but about one magnetic run in fifty ended in another state."}, "notes": ["The moments are spins alone, and a site's is that within a sphere whose radius is about 0.4 of its atom's shortest bond.", "Without a U, the gap in r²SCAN+rVV10 of a compound with moments on an open d shell can be several times too narrow."], "caution": "Some of these results are doubtful; see the notes after them.", "structure": {"cell": {"a": 16.595, "b": 9.605, "c": 11.825, "beta": 119.59}, "sites": [["Mn", "4c", 0.25, 0.25, 0], ["C", "8f", 0.044, 0.1622, 0.9503], ["C", "8f", 0.0516, 0.1529, 0.2707], ["C", "8f", 0.104, 0.282, 0.3395], ["C", "8f", 0.0847, 0.3592, 0.4232], ["C", "8f", 0.1098, 0.1744, 0.6998], ["C", "8f", 0.1346, 0.4792, 0.4799], ["C", "8f", 0.1752, 0.3303, 0.3195], ["C", "8f", 0.2206, 0.4527, 0.378], ["N", "8f", 0.0407, 0.1229, 0.5971], ["N", "8f", 0.123, 0.1905, 1.0033], ["N", "8f", 0.178, 0.2119, 0.791], ["N", "8f", 0.2006, 0.4721, 0.9564], ["H", "8f", 0.0612, 0.1354, 0.187], ["H", "8f", 0.0301, 0.328, 0.4429], ["H", "8f", 0.0842, 0.0634, 0.3351], ["H", "8f", 0.1209, 0.5412, 0.5452], ["H", "8f", 0.194, 0.2749, 0.256], ["H", "8f", 0.2742, 0.5053, 0.8606]], "relaxed_in": "r²SCAN+rVV10", "starting_structure": "a measured one from the Crystallography Open Database"}, "values": {"magnetic_order": "antiferromagnetic", "kind_of_order_is_decided_in_this_method": true, "net_moment_μB_per_formula_unit": 0.0, "site_moments_μB": {"Mn": [4.18, -4.18]}, "list_of_orders": [{"order": "spins opposed in all of the Mn–Mn pairs at 7.44 Å and none at 7.62 Å", "energy_meV_per_magnetic_atom": -2.5}, {"order": "spins opposed in all of the Mn–Mn pairs at 7.44 Å and half at 7.62 Å", "energy_meV_per_magnetic_atom": -2.5}, {"order": "the ground state's order (spins opposed in all of the Mn–Mn pairs at 7.44 Å and all at 7.62 Å)", "energy_meV_per_magnetic_atom": -2.5}, {"order": "spins opposed in half of the Mn–Mn pairs at 7.44 Å and half at 7.62 Å", "energy_meV_per_magnetic_atom": -1.3}, {"order": "parallel spins", "energy_meV_per_magnetic_atom": 0}]}, "ground_state": {"method": "r²SCAN+rVV10", "program": "dft", "energy_above_hull_meV_per_atom": 234}, "notes_on_the_results": {"notes": ["By their coarse meshes of k-points, the list's energies can be several meV off.", "The crystal's relaxation moved far from the starting structure.", "Its volume ends 8% smaller and its cell's c ends 10% shorter than in the measured structure from which it began. The calculation leaves out thermal and zero-point expansion.", "Spins are opposed in all of the Mn–Mn pairs at 7.44 Å and in all at 7.62 Å. The spins form alternating (001) layers, 5.1 Å apart. With its spins parallel, the net moment is 5.00 μB per formula unit, which counts the spin outside the spheres too.", "This is the lowest state found from 12 collinear starts. The list's distances and energies, per Mn, are from rougher runs with fewer k-points, on the structure relaxed from parallel spins. With the full k-points, and relaxed only where that promised a gain, this state lies 2.5 meV per Mn below parallel spins. Relaxing this order promised next to no gain, so its structure is the one to which the parallel start relaxed. The list leaves out further states, from 0.0 up."]}}